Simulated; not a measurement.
{"formula": "Na2Ta2(P2O7)3", "space_group": "P6_3/m", "property": "refractive index and optical absorption", "method": {"name": "r²SCAN by independent particles, moved to HSE06's gap, without excitons, local fields, phonons or spin–orbit coupling", "program": "dft", "known_error": "In our tests on 54 crystals with direct gaps over 1.2 eV, it missed the refractive index measured below the gap by 3% on average, while Abbe numbers were about a quarter too high, and absorption near the edge was often only half the measured."}, "notes": ["The onsets share the error of HSE06's gap. In our tests on 35 oxides of early transition metals to which it gave over 4 eV, HSE06's gap was always wider than the measured one, mostly an edge of absorption, by 1.0 eV on average.", "The remaining notes are on the crystal's structure and ground state.", "In a wide-gap oxide of Ti, V, Nb, Ta, Mo or W, the gap in r²SCAN is typically 0 to 15% below the measured edge of absorption, by our tests."], "structure": {"cell": {"a": 9.087, "c": 12.668}, "sites": [["Na", "2a", 0, 0, 0.25], ["Na", "2b", 0, 0, 0], ["Ta", "4f", "1/3", "2/3", 0.0247], ["P", "12i", 0.0211, 0.3593, 0.6346], ["O", "6h", 0.442, 0.3805, 0.25], ["O", "12i", 0.0423, 0.2098, 0.6266], ["O", "12i", 0.1428, 0.5111, 0.5657], ["O", "12i", 0.1623, 0.6785, 0.1122]], "relaxed_in": "r²SCAN", "starting_structure": "a calculated one from the Materials Project"}, "values": {"refractive_index_at_long_wavelengths": 1.63, "electronic_permittivity": 2.65, "refractive_index_at_589_nm": 1.65, "refractive_index_at_589_nm_by_polarisation": {"across c": 1.67, "along c": 1.62}, "birefringence_at_long_wavelengths": 0.042, "birefringence_at_589_nm": 0.047, "abbe_number": 38, "onset_of_direct_absorption_at_1_per_μm_eV": 5.49, "onset_above_band_gap_eV": 0.27, "onset_of_direct_absorption_at_10_per_μm_eV": 5.66, "direct_absorption_at_589_nm_per_μm": 0, "efficiency_of_an_ideal_solar_cell_0.5_μm_thick_by_direct_absorption_percent": 0.0}, "ground_state": {"method": "r²SCAN", "program": "dft", "energy_above_hull_meV_per_atom": 0, "magnetic_order": "none"}, "notes_on_the_results": {"notes": ["Every transition is moved up by 1.14 eV, which makes the least direct gap 5.22 eV, as in HSE06. That is also its band gap.", "The transition across r²SCAN's least direct gap, at Γ, is forbidden or nearly so: its Kane energy 2|p|²/m is under 0.01 eV. The first transition at that point whose mean Kane energy is 1 eV or more lies 0.57 eV higher.", "Some polarisation reaches 1 per μm at 5.46 eV, and at 5.57 eV all of them do, a spread of 0.11 eV. By axis, it is first reached at 5.46 eV across c and 5.57 eV along c.", "Up to 12 eV, the mean ε₂, smoothed by 0.1 eV, has peaks of 3.1 at 6.1 eV, 1.9 at 7.1 eV and 2.2 at 7.7 eV."]}, "run_times": {"this_property": ["HSE06 single point with band energies (62 atoms, 2×2×2 k-mesh, bands at 2 k-points): 35 s on 32 vCPUs (AMD EPYC).", "r²SCAN single point with independent-particle optics (62 atoms, 3×3×3 k-mesh, 410 bands, k·p interpolation between the k-points): 70 s on 16 vCPUs (AMD EPYC).", "r²SCAN single point with independent-particle optics (62 atoms, 3×3×3 k-mesh, 1 k-point for the optics, 128 empty bands): 31 s on 16 vCPUs (AMD EPYC).", "Together these used 46 vCPU-minutes."]}}